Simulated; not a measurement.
{"formula": "Cu6SnWS8", "space_group": "F-43m", "property": "point defect", "of": {"defect": "N on S's site", "site": ["S", "16e", 0.8795, 0.8795, 0.8795]}, "method": {"name": "HSE06 supercell at one k-point, with the atoms held where r²SCAN left them after a search in PBEsol, and corrected for its size", "program": "VASP 6.6.1, with our DFT code for the band gap and the permittivities, and pydefect 0.10.1 for the correction", "known_error": "Only two deep acceptors' levels were checked, which were 0.06 and 0.13 eV deeper than measured."}, "notes": ["Only the nearest neighbours are listed, so longer bonds may be left out.", "The remaining notes are on the crystal's structure and ground state.", "r²SCAN puts Cu's and Ag's filled d levels too high, so such a compound's gap is typically 0.6 to 1.1 eV too narrow, and can close."], "caution": "Some of these results are doubtful; see the notes after them.", "structure": {"cell": {"a": 10.808}, "sites": [["Cu", "24f", 0.2515, 0, 0], ["Sn", "4c", 0.25, 0.25, 0.25], ["W", "4a", 0, 0, 0], ["S", "16e", 0.3803, 0.3803, 0.3803], ["S", "16e", 0.8795, 0.8795, 0.8795]], "relaxed_in": "r²SCAN", "starting_structure": "a calculated one from the Materials Cloud three-dimensional crystals database, as copied in the data set Massive Atomic Diversity"}, "values": {"host_band_gap_eV": 1.6, "stable_charges": [0, -1], "transition_levels": [{"charges": "0/-1", "above_valence_band_eV": null, "below_conduction_band_eV": null}]}, "ground_state": {"method": "r²SCAN", "program": "our DFT code", "energy_above_hull_meV_per_atom": 0, "magnetic_order": "none"}, "notes_on_the_results": {"notes": ["Charges from +3 to −1 were calculated, in a supercell of 64 atoms whose images lie 10.8 Å apart. There, at one mean-value k-point, away from Γ, VASP relaxed 13 defect structures with PBEsol, and then, with r²SCAN, the best at each charge that the defect held. A relaxation stops, often at its first step in the second functional, once it is predicted to gain under 4 meV more in the first or 8 meV in the second, and that gain is counted. One that runs out of steps may have up to 50 meV left. The size correction (after Kumagai and Oba) uses a static permittivity of 8.4. Of two sites it is on the one that is lowest at a charge of −1, by 0.86 eV in PBEsol. Its other charges were started only there, and on another site its levels may differ.", "VASP then ran HSE06 on three of the defect's structures and on the perfect cell, with the atoms held. Those are the states that were stable in r²SCAN or might become so, and the hybrid hasn't tested any other charge. The valence-band top is the perfect cell's highest level, moved by r²SCAN's step from its k-point to the true top, and the gap of 1.6 eV is HSE06's by our DFT code. These values leave out spin–orbit coupling, which narrows the ground state's gap by 0.03 eV.", "A carrier is widely spread in the hybrid. In so small a cell its exchange with itself and the size correction then make its level too deep, so that isn't settled. In our tests such acceptors came out 0.15 to 0.35 eV deeper than measured.", "As the Fermi level rises through the gap, the defect's charge goes from 0 to −1. (0/−1) isn't settled, and came out 0.40 eV above the valence-band top and 1.20 eV below the conduction-band bottom. No positive state was found to be stable in the gap (though the crossing (+1/0) lies only 0.08 eV inside the valence band).", "Counting from the valence-band top, the study from r²SCAN's energies, in the same gap, has (0/−1) at 0.23 eV.", "At a charge of −1, it has 1 W at 1.82 Å and 3 Cu at 2.06 Å, where S had 1 W at 2.26 Å and 3 Cu at 2.32 Å, and lies 0.5 Å off the site. At a charge of 0, with one unpaired electron, it has 1 W at 1.82 Å and 3 Cu at 2.07 Å, where S had 1 W at 2.26 Å and 3 Cu at 2.32 Å, and lies 0.5 Å off the site.", "At a charge of +1, HSE06 leaves a force of 0.9 eV/Å, net of any in the perfect cell, on an atom of a localised state that misses being stable by 0.08 eV, so that state might gain up to some tenths of an eV by relaxing. At a charge of 0 a carrier has a wide orbital, which in so small a cell gains up to 0.10 eV too much by exchange with itself, so it may be bound that much less.", "The remaining notes are on the crystal's structure and ground state.", "Learned potentials relaxed some other structures of this formula and put them higher, and DFT didn't calculate them, so one may still be lower."]}, "run_times": {"this_property": ["Our DFT code, r²SCAN single point (16 atoms, 3×3×3 k-mesh): 11 s on 4 vCPUs (AMD EPYC).", "Our DFT code, HSE06 single point (16 atoms, 4×4×4 k-mesh): 38 s on 16 vCPUs (AMD EPYC).", "Our DFT code, r²SCAN single point with band energies (16 atoms, 4×4×4 k-mesh, bands at 4 k-points): 13 s on 4 vCPUs (AMD EPYC).", "Our DFT code, r²SCAN DFPT Γ-point phonons, permittivity and Born charges with their ground state (16 atoms, 5×5×5 k-mesh, further k-points of its own for the field's response): 98 s on 16 vCPUs (AMD EPYC).", "pydefect, finite-size charge corrections, 15 runs: 2 to 3 s each on 4 vCPUs (AMD EPYC), summing to 31 s.", "Its runs, timed or not, include those on the perfect crystal, and the semilocal search for the defect's structures."]}}